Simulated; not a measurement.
{"property": "hyperfine couplings of a paramagnetic defect, as ESR and ENDOR would see them", "host": "rutile SnO₂", "formula": "SnO2", "defect": "Fe on a site of Sn", "symbol": "Fe_Sn", "charge": 1, "spin_S": "3/2", "method": "Every coupling is calculated by DFT, and not measured, in the plane-wave PAW program VASP 6.6.1 (a patched build), with the tensors as in Szász, Hornos, Marsman and Gali (Phys. Rev. B 88, 075202). Each is under its method's name: the screened hybrid HSE06; DD-PBE0, an unscreened hybrid with a share of 1/ε∞ = 0.243 of exact exchange (with ε∞ from r²SCAN in our DFT code); the meta-GGA r²SCAN; or the GGA PBEsol. With less exact exchange a trapped carrier tends to spread further. The cell has 120 sites, on r²SCAN's lattice from our DFT code, with the Γ point alone, a cutoff of 400 eV and the PAW files Fe_pv, O and Sn_d_GW. The starting structure and the spin came from an earlier search over sites, shapes and spins, in r²SCAN and HSE06 in our DFT code. HSE06 relaxed it at that spin, aiming at forces under 0.05 eV/Å. Each method was then made self-consistent at that one structure and spin, from HSE06's orbitals. The contact term includes VASP's perturbative term for the core's polarisation at Fe and O, which VASP finds with a GGA's potential in every method. It leaves out the frozen core's polarisation at Sn. No zero-field splitting is given, since this method can't give one for spins on heavier atoms or on separate anions. The calculation is scalar-relativistic, with no spin–orbit coupling, and so has no g shift and no orbital term. It has no vibrations either. Nuclear spins, moments and abundances are from EasySpin's table, after Stone (IAEA INDC(NDS)-0658 and 0650).", "lab_check": "For transition-metal guests' own nuclei, the method missed its check against 28 measured couplings: HSE06's median error in a coupling's size was 39%, with 8 within 30%. DD-PBE0's was 39%, r²SCAN's 51% and PBEsol's 48%. Even the 16 d³ and d⁵ ions of V to Fe, which have little orbital moment, were all too small in size in HSE06, by 30 to 57%. The 5 d⁷ and d⁸ ions of Co, Ni and Cu, whose orbital term is left out, were all too large, by 15 to 216%. For nuclei other than transition-metal guests' own, the method passed its check against 73 measured couplings of 45 centres: HSE06's median error in a coupling's size was 7%, with 65 within 30%. DD-PBE0's was 7%, r²SCAN's 10% and PBEsol's 19%. HSE06's median error in 16 measured quadrupole couplings' sizes was 8%, and 58 of 71 centres had the point group of their source's model. Signs weren't checked, and many of the measured values were read from abstracts or from others' tables. Another 8 measured centres have no finished calculation.", "known_error": "In tests in HSE06 on a few centres, the largest coupling of the atom with the most spin changed by up to 7% in a cell twice as large (5 centres, in SiC, AlN, Si₃N₄ and HfO₂), by up to 3% with a higher cutoff and finer grids (9 centres), and by under 1% when relaxed further (10). In the first two of those tests, weaker couplings changed by up to 11% and 6%. All of those were at the Γ point. For five more centres in smaller cells of InGaZnO₄, In₂O₃ and ZnO, three of them at a mean-value point, the higher cutoff and finer grids changed none by over 4%. In narrower gaps the spin reaches further, and the errors are larger: for Se⁺ in Si, in PBEsol, 512 sites on a mesh changed the nearest Si's coupling by about 20%, and a weaker one by over a factor of two. Each PAW file was tested on a few small radicals or free ions, against all-electron X2C in PySCF in the same functional, with the coupling's operator by our own code. Each isotope below has VASP's error in a for the worst test with s-like spin, and for the worst with pure p or d spin, whose a comes from polarisation alone, where there was such a test. Those errors are percentages of the all-electron HSE06 value, and a positive one lies on the side away from zero. With p or d spin, much of r²SCAN's and PBEsol's difference from HSE06 in a is this error in the core's treatment, so b and the atoms' spins compare the functionals more fairly. The field gradients weren't tested in that way. Quadrupole couplings of B, Zn, Ga, Ge and In may be somewhat off. Searching 47 defects again, with three times the random moves, found a state that was over 0.1 eV lower at 5 of their 154 stable charges (3%), all in oxides.", "definitions": "Couplings are for H = S·A·I, with the state's whole spin S, and include the sign of the isotope's magnetic moment. The isotropic part a is the contact term. The axial part b is half of the dipolar principal value of largest size, so an axial tensor has a + 2b along its axis and a − b across it. At g = 2, 28.0 MHz splits a line by 1 mT. Vzz is the electric field gradient's principal value of largest size, and η is |Vxx − Vyy|/|Vzz|. In the methods other than HSE06, b and Vzz are from the principal values whose axes lie nearest to HSE06's. An atom's spin is the net spin, in electrons, of all the space that is nearer to it than to any other atom, so a vacancy's is shared among its neighbours. The parts by angular momentum are those within its PAW sphere, which misses much of a diffuse orbital and can take in some of a neighbour's. Places are in Å from the defect's middle. They and the axes are in the Cartesian frame of the primitive cell below. A small v is a vacancy.", "notes": ["Another state, with S = 5/2, was relaxed too, and in HSE06 lies 0.08 eV above this one, which is too close to tell which is the ground state.", "Spin lies in the d shell of Fe. Except in high-spin d⁵ and octahedral d³, the missing orbital term can change its couplings by up to a factor of three, or even their sign."], "structure_in_HSE06": {"in_words": "One Fe lies on a 6-fold site of Sn, with 6 O at 1.90 to 1.93 Å.", "atoms_as_element_x_y_z_spin": ["Fe 0.00 0.00 0.00 3.16", "O -0.87 0.87 -1.44 -0.01", "O 0.87 -0.87 -1.44 -0.01", "O -0.87 0.87 1.44 -0.01", "O 0.87 -0.87 1.44 -0.01", "O -1.36 -1.37 0.00 -0.04", "O 1.36 1.37 0.00 -0.04"]}, "spin_on_all_atoms_by_element": {"HSE06": {"Fe": 3.15, "O": -0.19, "Sn": 0.04}, "DD-PBE0": {"Fe": 3.12, "O": -0.16, "Sn": 0.03}, "r²SCAN": {"Fe": 2.72, "O": 0.26, "Sn": 0.02}, "PBEsol": {"Fe": 2.38, "O": 0.59, "Sn": 0.03}}, "isotopes": {"⁵⁷Fe": {"I": "1/2", "γ/2π_MHz/T": 1.379, "natural_abundance_percent": 2.119, "tests_on_radicals": {"with pure d spin": {"all_electron_a_in_HSE06_MHz": -40.0, "VASP's_error_percent": {"HSE06": -3, "r²SCAN": 23, "PBEsol": 2}}}}, "¹¹⁹Sn": {"I": "1/2", "γ/2π_MHz/T": -15.966, "natural_abundance_percent": 8.59, "tests_on_radicals": {"with s-like spin": {"all_electron_a_in_HSE06_MHz": -4108, "VASP's_error_percent": {"HSE06": -2, "r²SCAN": -3, "PBEsol": 4}}, "with pure p spin": {"all_electron_a_in_HSE06_MHz": -1134, "VASP's_error_percent": {"HSE06": -9, "r²SCAN": -22, "PBEsol": 8}}, "VASP's_error_in_b_in_HSE06_percent": 0}}, "¹⁷O": {"I": "5/2", "γ/2π_MHz/T": -5.774, "Q_barn": -0.0256, "natural_abundance_percent": 0.038, "tests_on_radicals": {"with s-like spin": {"all_electron_a_in_HSE06_MHz": -275, "VASP's_error_percent": {"HSE06": 3, "r²SCAN": 15, "PBEsol": 6}}, "with pure p spin": {"all_electron_a_in_HSE06_MHz": -58.8, "VASP's_error_percent": {"HSE06": 5, "r²SCAN": 69, "PBEsol": 19}}, "VASP's_error_in_b_in_HSE06_percent": 2}}}, "about_the_shells": "No symmetry was imposed on the runs. The approximate point group has those of the crystal's operations that keep the nearby atoms within 0.07 Å (0.2 Å in a flexible network, if its bonds match), and the main spins and their couplings within 15%, in HSE06 or on a mesh if one was run. Spins and tensors are averaged over it, since the supercell and its k-point often have less symmetry than the defect. Where they split like nuclei by more than that, the group found is too low. A shell is the nuclei of one element that lie about as far from the defect's middle and whose principal values match within about 5% of the largest, by symmetry or by chance. Its values are their mean, and its place, neighbours and axis are those of one of them. Only the defect's own atoms, those with the most spin and the most strongly coupled are given, and none that lies nearly as close to the defect's image in the next cell. The values are for one frozen structure, whose spin can be gathered on fewer atoms than ESR finds. A real centre that hops or tunnels between like distortions shows their average, and one on another of the host's sites may differ.", "approximate_point_group": "D2h", "shells": [{"nucleus": "⁵⁷Fe", "count": 1, "role": "the defect's own and the one with the most spin in HSE06", "place_Å": "0.00 0.00 0.00", "neighbours": "6 O at 1.90 to 1.93 Å", "spin_on_each_atom": {"HSE06": 3.155, "DD-PBE0": 3.125, "r²SCAN": 2.719, "PBEsol": 2.381}, "spin_in_its_sphere_in_HSE06": {"s": 0.02, "p": 0.034, "d": 3.083}, "isotropic_a_MHz": {"HSE06": -15.0, "DD-PBE0": -15.1, "r²SCAN": -12.5, "PBEsol": -13.6}, "core's_part_of_a_in_HSE06_MHz": -36.4, "axial_b_MHz": {"HSE06": 0.53, "DD-PBE0": 0.55, "r²SCAN": 0.61, "PBEsol": 0.74}, "principal_values_in_HSE06_MHz": [-15.5, -15.5, -13.9], "axis_of_b_in_HSE06": "0.71 -0.71 0.00"}, {"nucleus": "¹¹⁹Sn", "count": 2, "place_Å": "0.00 0.00 3.17", "from_the_nearest_atom_with_the_most_spin_Å": 3.17, "neighbours": "6 O at 2.04 to 2.12 Å", "spin_on_each_atom": {"HSE06": 0.008, "DD-PBE0": 0.007, "r²SCAN": 0.007, "PBEsol": 0.009}, "spin_in_its_sphere_in_HSE06": {"s": 0.006, "p": 0.006}, "isotropic_a_MHz": {"HSE06": -84.1, "DD-PBE0": -83.1, "r²SCAN": -71.7, "PBEsol": -76.0}, "axial_b_MHz": {"HSE06": -3.9, "DD-PBE0": -3.95, "r²SCAN": -4.14, "PBEsol": -4.8}, "principal_values_in_HSE06_MHz": [-91.9, -80.3, -80.0], "axis_of_b_in_HSE06": "0.00 0.00 1.00"}, {"nucleus": "¹¹⁹Sn", "count": 4, "place_Å": "2.38 -2.39 1.58", "from_the_nearest_atom_with_the_most_spin_Å": 3.72, "neighbours": "6 O at 2.05 to 2.15 Å", "spin_on_each_atom": {"HSE06": 0.002, "DD-PBE0": 0.002, "r²SCAN": 0.001, "PBEsol": 0.001}, "spin_in_its_sphere_in_HSE06": {"s": 0.002, "p": 0.001, "d": -0.001}, "isotropic_a_MHz": {"HSE06": -31.5, "DD-PBE0": -30.3, "r²SCAN": -14.4, "PBEsol": -3.93}, "axial_b_MHz": {"HSE06": -0.77, "DD-PBE0": -0.77, "r²SCAN": -0.73, "PBEsol": -0.72}, "principal_values_in_HSE06_MHz": [-33.1, -30.9, -30.5], "axis_of_b_in_HSE06": "0.70 -0.70 0.15"}, {"nucleus": "¹¹⁹Sn", "count": 4, "place_Å": "2.35 2.35 -1.60", "from_the_nearest_atom_with_the_most_spin_Å": 3.69, "neighbours": "6 O at 2.05 to 2.12 Å", "spin_on_each_atom": {"HSE06": 0.002, "DD-PBE0": 0.002, "r²SCAN": 0.001, "PBEsol": 0.0}, "spin_in_its_sphere_in_HSE06": {"s": 0.002, "p": 0.001, "d": -0.001}, "isotropic_a_MHz": {"HSE06": -24.8, "DD-PBE0": -23.3, "r²SCAN": -5.41, "PBEsol": 4.22}, "axial_b_MHz": {"HSE06": -0.75, "DD-PBE0": -0.72, "r²SCAN": -0.56, "PBEsol": -0.47}, "principal_values_in_HSE06_MHz": [-26.3, -24.4, -23.6], "axis_of_b_in_HSE06": "-0.50 -0.50 0.70"}, {"nucleus": "¹⁷O", "count": 4, "place_Å": "0.87 -0.87 1.44", "from_the_nearest_atom_with_the_most_spin_Å": 1.9, "neighbours": "1 Fe at 1.90 Å and 2 Sn at 2.12 to 2.15 Å", "spin_on_each_atom": {"HSE06": -0.012, "DD-PBE0": -0.008, "r²SCAN": 0.052, "PBEsol": 0.095}, "spin_in_its_sphere_in_HSE06": {"s": 0.001, "p": -0.019}, "isotropic_a_MHz": {"HSE06": -5.71, "DD-PBE0": -5.52, "r²SCAN": -5.61, "PBEsol": -3.27}, "core's_part_of_a_in_HSE06_MHz": -0.81, "axial_b_MHz": {"HSE06": 6.36, "DD-PBE0": 6.27, "r²SCAN": 4.96, "PBEsol": 4.71}, "principal_values_in_HSE06_MHz": [-16.3, -7.79, 7.01], "axis_of_b_in_HSE06": "0.39 -0.39 0.83", "quadrupole_coupling_eQVzz/h_MHz": {"HSE06": 7.66, "DD-PBE0": 7.61, "r²SCAN": 6.86, "PBEsol": 6.43}, "η_in_HSE06": 0.89}, {"nucleus": "¹⁷O", "count": 2, "place_Å": "1.36 1.37 0.00", "from_the_nearest_atom_with_the_most_spin_Å": 1.93, "neighbours": "1 Fe at 1.93 Å and 2 Sn at 2.12 Å", "spin_on_each_atom": {"HSE06": -0.043, "DD-PBE0": -0.04, "r²SCAN": 0.013, "PBEsol": 0.047}, "spin_in_its_sphere_in_HSE06": {"s": 0.001, "p": -0.045}, "isotropic_a_MHz": {"HSE06": -5.63, "DD-PBE0": -5.44, "r²SCAN": -4.27, "PBEsol": -2.6}, "core's_part_of_a_in_HSE06_MHz": -2.27, "axial_b_MHz": {"HSE06": 6.0, "DD-PBE0": 5.89, "r²SCAN": 4.35, "PBEsol": 3.64}, "principal_values_in_HSE06_MHz": [-14.7, -8.56, 6.38], "axis_of_b_in_HSE06": "0.71 0.71 0.00", "quadrupole_coupling_eQVzz/h_MHz": {"HSE06": 8.2, "DD-PBE0": 8.15, "r²SCAN": 7.42, "PBEsol": 7.04}, "η_in_HSE06": 0.92}, {"nucleus": "¹¹⁹Sn", "count": 8, "place_Å": "0.02 4.77 3.20", "from_the_nearest_atom_with_the_most_spin_Å": 5.74, "neighbours": "6 O at 2.06 to 2.08 Å", "spin_on_each_atom": {"HSE06": 0.0, "DD-PBE0": 0.0, "r²SCAN": 0.0, "PBEsol": 0.0}, "isotropic_a_MHz": {"HSE06": -3.15, "DD-PBE0": -3.15, "r²SCAN": -1.53, "PBEsol": -0.53}, "axial_b_MHz": {"HSE06": -0.12, "DD-PBE0": -0.12, "r²SCAN": -0.12, "PBEsol": -0.12}, "principal_values_in_HSE06_MHz": [-3.38, -3.13, -2.94]}, {"nucleus": "¹¹⁹Sn", "count": 4, "place_Å": "2.38 2.38 -4.80", "from_the_nearest_atom_with_the_most_spin_Å": 5.86, "neighbours": "6 O at 2.06 to 2.09 Å", "spin_on_each_atom": {"HSE06": 0.0, "DD-PBE0": 0.0, "r²SCAN": 0.001, "PBEsol": 0.001}, "isotropic_a_MHz": {"HSE06": -2.35, "DD-PBE0": -2.42, "r²SCAN": -2.05, "PBEsol": -3.66}, "axial_b_MHz": {"HSE06": -0.35, "DD-PBE0": -0.35, "r²SCAN": -0.43, "PBEsol": -0.58}, "principal_values_in_HSE06_MHz": [-3.05, -2.03, -1.98], "axis_of_b_in_HSE06": "-0.48 -0.48 0.73"}], "agreement_between_methods": {"about": "Each is against HSE06. The overlap is 1 − Σ|s − s′|/Σ(|s| + |s′|) over all atoms, and is 1 where their spins are the same. The counts and the mean are over the shells above that have a principal value of 5 MHz or more in HSE06, and the mean is of the changes' sizes, in the principal value whose axis lies nearest to that of HSE06's largest. DD-PBE0 has nearly HSE06's share of exact exchange in this host, so their agreement is little test.", "DD-PBE0": {"overlap_of_the_atoms'_spins": 0.99, "shells_with_the_same_sign_of_a": "6 of 6", "same_strongest_shell": true, "mean_change_in_the_largest_principal_value_percent": 2}, "r²SCAN": {"overlap_of_the_atoms'_spins": 0.86, "shells_with_the_same_sign_of_a": "6 of 6", "same_strongest_shell": true, "mean_change_in_the_largest_principal_value_percent": 29}, "PBEsol": {"overlap_of_the_atoms'_spins": 0.76, "shells_with_the_same_sign_of_a": "5 of 6", "same_strongest_shell": true, "mean_change_in_the_largest_principal_value_percent": 42}}, "host_crystal": {"space_group": "P4_2/mnm", "primitive_cell_Å": ["0.0000 0.0000 3.2007", "4.7596 0.0000 0.0000", "0.0000 4.7596 0.0000"], "supercell_matrix": [[-2, 2, -1], [2, -1, -2], [-2, -2, 1]], "nearest_image_Å": 12.4}, "run_times": ["a rough start in PBEsol or PBEsol+U, an HSE06 relaxation, and the couplings in HSE06 and then in the three other methods, in VASP (120 atoms): 8,569 s on 16 vCPUs (AMD EPYC).", "a rough start in PBEsol or PBEsol+U and an HSE06 relaxation of the other state, in VASP (120 atoms): 7,013 s on 16 vCPUs (Intel Xeon)."]}